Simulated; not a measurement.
{"material": "Pb on ZnO(10-10)", "family": "contacts to zinc oxide and gallium oxide", "design": {"semiconductor": "ZnO", "face": "(10-10)", "contact": "Pb"}, "name": "Pb on ZnO(10-10)", "semiconductor": "ZnO", "semiconductor_face": "(10-10)", "contact": "Pb", "contact_structure": "fcc", "contact_space_group": "Fm-3m", "spin": "none, so any magnetic order is left out", "terminating_element": null, "segregated_element": null, "method": "Periodic cells of alternating semiconductor and contact, each with two interfaces and its own orientation of the contact, which takes the strain. The learned potential PET-MAD chose each cell's endings and arrangement. Our DFT code then relaxed all but the semiconductor's middle in r²SCAN (PAW, 480 eV). A barrier joins r²SCAN's Fermi level to the bulk's HSE06 band edges through the electrostatic potential in that middle, with spin–orbit coupling in the valence edge. It and the interface energy are means of the cell's two interfaces. The interface energy is against the bulk semiconductor and the strained contact, whose strain energy is the learned potential's, at the chemical potentials given, which are in the middle of any range that is left free, and against the pure element for any added atoms. That with no reservoir has each cell at the potentials that favour it least, of those that the two crystals allow. A relaxation has settled once its forces are under 0.12 eV/Å and the next step promises under 0.03 eV, or once they are under 0.35 eV/Å and two steps have gained under 0.03 eV.", "check_against_measurements": {"summary": "This method failed its comparison with measurements on such contacts. Against published electron barriers of 28 contacts on ZnO and β-Ga₂O₃, it was 0.57 eV off (root mean square), and 0.28 eV too low on average. The difference between two contacts was 0.75 eV off, which is worse than the 0.25 eV of predicting none, as it makes barriers vary with the metal far more than measured ones do. Compounds and interface energies are unchecked. That comparison came before the search was made to favour stoichiometric faces, and a rerun of most of its cases was still worse than predicting none. The calculated gaps of ZnO and β-Ga₂O₃ are only 2.50 and 4.19 eV, against a measured 3.35 (as quoted in Allen's thesis, University of Canterbury, 2008) and 4.88 (as quoted by Mock et al., Physical Review B 96, 245205, 2017), so hole barriers are probably too low. So these values are this method's, and aren't known to be a real contact's.", "properties": {}}, "notes": ["every interface is clean and at 0 K; the search lets the outer 3 to 4 Å of each crystal mix, which for a reactive metal can take up most or all of the contact, as that may be only 11 Å thick", "the search is short and can miss the lowest arrangement, and the barriers have no image lowering or band bending", "the k-mesh is shifted to leave out the zone's centre, so states at a band's very edge aren't sampled; a negative barrier means that the Fermi level lies in the band, and its size is rough", "VASP supplied the band edges' small steps from the k-mesh to the true extrema, and the spin–orbit shift", "in choosing the cells, any more or less O than a stoichiometric face has was priced at whichever end of the semiconductor's range of chemical potentials favours it least"], "caution": "Some of these results are doubtful; see the notes after them.", "electron_barrier_eV": 0.0, "hole_barrier_eV": 2.5, "hse06_band_gap_eV": 2.5, "interface_energy_J_per_m2": 0.94, "interface_energy_with_no_reservoir_J_per_m2": 0.94, "values_are": "means over the cells", "cells_without_a_result": 0, "barrier_standard_error_eV": 0.19, "barrier_standard_error_is": "from the 0.27 eV by which such a contact's cells usually scatter", "chemical_potentials_against_the_elements_eV": {"Zn": -1.64, "O": -1.64, "Pb": 0.0}, "cells": [{"contact_face": "(111)", "contact_strains_percent": [5.9, -1.4], "area_angstrom2": 33.8, "formula": "O32Pb15Zn32", "electron_barrier_eV": 0.01, "hole_barrier_eV": 2.48, "interface_energy_J_per_m2": 0.85, "k_mesh": [6, 6, 1], "largest_force_eV_per_angstrom": 0.118, "relaxation_settled": true, "thickest_mixed_layer_angstrom": 0.0, "contact_atoms": 15, "contact_atoms_over_3.6_angstrom_from_the_semiconductors": 9, "structure_from_the_learned_potential": {"lattice_angstrom": [[3.239, 5.226, 0.0], [-3.239, 5.226, 0.0], [-1.364, 0.866, 36.802]], "species": ["Pb", "Pb", "Pb", "Pb", "Pb", "Pb", "Zn", "O", "O", "Zn", "O", "O", "Zn", "Zn", "O", "O", "Zn", "Zn", "O", "O", "Zn", "Zn", "Zn", "O", "Zn", "O", "Zn", "O", "Zn", "O", "Zn", "O", "Zn", "O", "Zn", "O", "Zn", "O", "Zn", "O", "Zn", "O", "Zn", "O", "Zn", "O", "Zn", "O", "Zn", "O", "Zn", "O", "Zn", "O", "Zn", "Zn", "O", "O", "Zn", "Zn", "O", "O", "Zn", "Zn", "O", "O", "Zn", "O", "O", "Zn", "Pb", "Pb", "Pb", "Pb", "Pb", "Pb", "Pb", "Pb", "Pb"], "cartesian_positions_angstrom": [[-0.535, 8.891, -15.566], [-0.438, 1.95, -15.593], [-0.552, 5.424, -15.562], [1.488, 5.514, -13.018], [-1.676, 3.605, -12.686], [-1.656, 7.306, -12.461], [1.619, 5.098, -10.254], [1.62, 3.141, -10.256], [-1.62, 3.272, -10.24], [-1.62, 5.205, -10.13], [0.034, 5.822, -9.34], [-0.039, 0.598, -9.342], [-0.028, 2.585, -9.337], [0.027, 7.808, -9.337], [-0.002, 3.222, -7.475], [0.001, 8.448, -7.476], [0.008, 5.197, -7.426], [-0.012, 10.422, -7.428], [-1.621, 5.84, -6.548], [1.618, 5.848, -6.53], [-1.62, 7.823, -6.533], [1.619, 7.83, -6.524], [1.619, 5.223, -4.645], [1.62, 3.244, -4.682], [-1.62, 5.23, -4.653], [-1.619, 3.252, -4.675], [0.0, 2.62, -3.74], [0.0, 0.64, -3.74], [0.0, 7.846, -3.74], [0.0, 5.866, -3.74], [0.0, 0.008, -1.87], [0.0, 8.479, -1.87], [0.0, 5.233, -1.87], [0.0, 3.253, -1.87], [1.619, 2.62, -0.935], [-1.619, 5.866, -0.935], [-1.619, 2.62, -0.935], [1.619, 5.866, -0.935], [-1.619, 5.233, 0.935], [-1.619, 3.253, 0.935], [1.619, 5.233, 0.935], [1.619, 3.253, 0.935], [0.0, 7.846, 1.87], [0.0, 5.866, 1.87], [0.0, 2.62, 1.87], [0.0, 0.64, 1.87], [0.0, 5.233, 3.74], [0.0, 3.253, 3.74], [0.0, 0.008, 3.74], [0.0, 8.479, 3.74], [-1.62, 2.612, 4.646], [1.619, 5.859, 4.68], [1.62, 2.62, 4.655], [-1.62, 5.867, 4.673], [-1.618, 5.224, 6.523], [1.619, 5.217, 6.533], [-1.618, 3.242, 6.53], [1.622, 3.234, 6.549], [0.012, 7.82, 7.431], [-0.009, 2.594, 7.428], [-0.001, 5.845, 7.474], [0.002, 0.618, 7.472], [-0.026, 5.209, 9.337], [0.028, 10.438, 9.334], [0.037, 8.45, 9.344], [-0.041, 3.224, 9.336], [-1.626, 7.839, 10.13], [-1.618, 5.902, 10.237], [1.619, 5.769, 10.251], [1.615, 7.726, 10.262], [1.748, 4.714, 12.464], [-1.492, 6.22, 12.673], [1.908, 8.141, 13.008], [0.65, 2.789, 15.586], [0.532, 9.758, 15.586], [0.627, 6.269, 15.546], [2.539, 6.264, 18.397], [-0.634, 4.524, 18.358], [-0.58, 7.979, 18.448]]}, "structure_relaxed_in_r2scan": {"lattice_angstrom": [[3.239, 5.226, 0.0], [-3.239, 5.226, 0.0], [-1.371, 0.779, 36.834]], "species": ["Pb", "Pb", "Pb", "Pb", "Pb", "Pb", "Zn", "O", "O", "Zn", "O", "O", "Zn", "Zn", "O", "O", "Zn", "Zn", "O", "O", "Zn", "Zn", "Zn", "O", "Zn", "O", "Zn", "O", "Zn", "O", "Zn", "O", "Zn", "O", "Zn", "O", "Zn", "O", "Zn", "O", "Zn", "O", "Zn", "O", "Zn", "O", "Zn", "O", "Zn", "O", "Zn", "O", "Zn", "O", "Zn", "Zn", "O", "O", "Zn", "Zn", "O", "O", "Zn", "Zn", "O", "O", "Zn", "O", "O", "Zn", "Pb", "Pb", "Pb", "Pb", "Pb", "Pb", "Pb", "Pb", "Pb"], "cartesian_positions_angstrom": [[-0.486, 8.997, -15.613], [-0.466, 2.07, -15.596], [-0.543, 5.494, -15.548], [1.372, 5.576, -13.026], [-1.746, 3.699, -12.723], [-1.68, 7.419, -12.484], [1.637, 5.1, -10.265], [1.631, 3.142, -10.234], [-1.615, 3.274, -10.2], [-1.61, 5.202, -10.151], [0.045, 5.819, -9.344], [-0.026, 0.6, -9.34], [-0.022, 2.586, -9.339], [0.039, 7.803, -9.335], [0.006, 3.219, -7.458], [0.003, 8.445, -7.456], [0.014, 5.192, -7.451], [-0.004, 10.418, -7.45], [-1.614, 5.837, -6.549], [1.624, 5.846, -6.535], [-1.615, 7.817, -6.533], [1.624, 7.826, -6.528], [1.62, 5.223, -4.659], [1.62, 3.245, -4.671], [-1.619, 5.228, -4.666], [-1.619, 3.249, -4.668], [0.0, 2.62, -3.74], [0.0, 0.64, -3.74], [0.0, 7.846, -3.74], [0.0, 5.866, -3.74], [0.0, 0.008, -1.87], [0.0, 8.479, -1.87], [0.0, 5.233, -1.87], [0.0, 3.253, -1.87], [1.619, 2.62, -0.935], [-1.619, 5.866, -0.935], [-1.619, 2.62, -0.935], [1.619, 5.866, -0.935], [-1.619, 5.233, 0.935], [-1.619, 3.253, 0.935], [1.619, 5.233, 0.935], [1.619, 3.253, 0.935], [0.0, 7.846, 1.87], [0.0, 5.866, 1.87], [0.0, 2.62, 1.87], [0.0, 0.64, 1.87], [0.0, 5.233, 3.74], [0.0, 3.253, 3.74], [0.0, 0.008, 3.74], [0.0, 8.479, 3.74], [-1.62, 2.615, 4.663], [1.619, 5.863, 4.672], [1.62, 2.622, 4.669], [-1.619, 5.869, 4.665], [-1.621, 5.234, 6.53], [1.616, 5.234, 6.542], [-1.623, 3.254, 6.534], [1.617, 3.253, 6.546], [0.002, 7.84, 7.455], [-0.008, 2.613, 7.451], [-0.006, 5.867, 7.462], [0.001, 0.64, 7.458], [-0.031, 5.248, 9.35], [0.018, 10.478, 9.345], [0.024, 8.49, 9.342], [-0.038, 3.263, 9.334], [-1.63, 7.894, 10.183], [-1.628, 5.951, 10.228], [1.613, 5.824, 10.223], [1.608, 7.765, 10.241], [1.718, 4.691, 12.52], [-1.48, 6.151, 12.674], [2.004, 8.1, 12.999], [0.632, 2.81, 15.524], [0.435, 9.727, 15.524], [0.705, 6.219, 15.618], [2.53, 6.244, 18.38], [-0.626, 4.501, 18.358], [-0.468, 7.996, 18.471]]}}, {"contact_face": "(100)", "contact_strains_percent": [4.6, -2.8], "area_angstrom2": 50.8, "formula": "O48Pb26Zn48", "electron_barrier_eV": -0.01, "hole_barrier_eV": 2.51, "interface_energy_J_per_m2": 1.02, "k_mesh": [6, 4, 1], "largest_force_eV_per_angstrom": 0.103, "relaxation_settled": true, "thickest_mixed_layer_angstrom": 0.0, "contact_atoms": 26, "contact_atoms_over_3.6_angstrom_from_the_semiconductors": 20, "structure_from_the_learned_potential": {"lattice_angstrom": [[0.0, 5.226, 0.0], [-9.716, 0.0, 0.0], [4.08, -2.621, 39.142]], "species": ["Pb", "Pb", "Pb", "Pb", "Pb", "Pb", "Pb", "Pb", "Pb", "Zn", "Zn", "Zn", "O", "O", "O", "O", "O", "O", "Zn", "Zn", "Zn", "Zn", "Zn", "Zn", "O", "O", "O", "O", "O", "O", "Zn", "Zn", "Zn", "Zn", "O", "Zn", "O", "Zn", "O", "Zn", "O", "Zn", "O", "Zn", "O", "Zn", "O", "Zn", "O", "Zn", "O", "Zn", "O", "Zn", "O", "Zn", "O", "Zn", "O", "Zn", "O", "Zn", "O", "Zn", "O", "Zn", "O", "Zn", "O", "Zn", "O", "Zn", "O", "Zn", "O", "Zn", "O", "Zn", "O", "Zn", "O", "Zn", "Zn", "Zn", "O", "O", "O", "O", "O", "O", "Zn", "Zn", "Zn", "Zn", "Zn", "Zn", "O", "O", "O", "O", "O", "O", "Zn", "Zn", "Zn", "Pb", "Pb", "Pb", "Pb", "Pb", "Pb", "Pb", "Pb", "Pb", "Pb", "Pb", "Pb", "Pb", "Pb", "Pb", "Pb", "Pb"], "cartesian_positions_angstrom": [[-8.088, 4.732, -16.17], [-0.847, 2.111, -15.874], [-5.666, 2.124, -15.899], [-3.269, 4.757, -15.581], [-6.2, 4.633, -13.545], [-0.309, 4.616, -13.554], [-1.698, 2.076, -12.326], [-8.1, 2.202, -12.365], [-4.786, 2.097, -12.333], [-4.868, 5.167, -10.294], [-8.1, 5.164, -10.277], [-1.616, 5.163, -10.294], [-1.63, 3.219, -10.221], [-4.852, 3.22, -10.223], [-8.1, 3.215, -10.234], [-3.244, 0.589, -9.371], [-6.486, 0.592, -9.367], [-9.714, 0.59, -9.365], [-9.726, 2.578, -9.305], [-3.241, 2.579, -9.284], [-6.473, 2.58, -9.306], [-3.241, 5.203, -7.456], [-6.48, 5.203, -7.453], [-9.718, 5.203, -7.452], [-3.24, 3.226, -7.446], [-9.716, 3.225, -7.462], [-6.479, 3.225, -7.464], [-1.621, 0.618, -6.552], [-4.86, 0.619, -6.552], [-8.098, 0.617, -6.55], [-8.097, 2.598, -6.52], [-1.616, 2.6, -6.515], [-4.863, 2.6, -6.515], [-4.858, 0.005, -4.657], [-4.859, 3.252, -4.671], [-1.62, 0.005, -4.657], [-1.619, 3.252, -4.672], [-8.097, 0.004, -4.656], [-8.097, 3.251, -4.675], [-6.478, 2.62, -3.74], [-6.478, 0.64, -3.74], [-3.239, 2.62, -3.74], [-3.239, 0.64, -3.74], [0.0, 2.62, -3.74], [0.0, 0.64, -3.74], [-3.239, 0.008, -1.87], [-3.239, 3.253, -1.87], [0.0, 0.008, -1.87], [0.0, 3.253, -1.87], [-6.478, 0.008, -1.87], [-6.478, 3.253, -1.87], [-4.858, 2.62, -0.935], [-4.858, 0.64, -0.935], [-1.619, 2.62, -0.935], [-1.619, 0.64, -0.935], [-8.097, 2.62, -0.935], [-8.097, 0.64, -0.935], [-1.619, 0.008, 0.935], [-1.619, 3.253, 0.935], [-8.097, 0.008, 0.935], [-8.097, 3.253, 0.935], [-4.858, 0.008, 0.935], [-4.858, 3.253, 0.935], [-3.239, 2.62, 1.87], [-3.239, 0.64, 1.87], [0.0, 2.62, 1.87], [0.0, 0.64, 1.87], [-6.478, 2.62, 1.87], [-6.478, 0.64, 1.87], [0.0, 0.008, 3.74], [0.0, 3.253, 3.74], [-6.478, 0.008, 3.74], [-6.478, 3.253, 3.74], [-3.239, 0.008, 3.74], [-3.239, 3.253, 3.74], [-1.619, 2.619, 4.657], [-1.619, 0.64, 4.674], [-8.097, 2.62, 4.658], [-8.098, 0.641, 4.671], [-4.858, 2.62, 4.659], [-4.858, 0.641, 4.671], [-8.1, 5.217, 6.514], [-4.854, 5.217, 6.515], [-1.618, 5.216, 6.519], [-1.616, 3.234, 6.55], [-8.095, 3.236, 6.551], [-4.857, 3.235, 6.552], [-9.716, 0.62, 7.461], [-3.237, 0.62, 7.461], [-6.477, 0.621, 7.445], [-3.236, 2.598, 7.454], [-9.713, 2.598, 7.454], [-6.476, 2.598, 7.459], [-9.706, 5.203, 9.304], [-6.477, 5.201, 9.284], [-3.245, 5.203, 9.304], [-3.231, 3.214, 9.365], [-0.003, 3.214, 9.365], [-6.474, 3.209, 9.373], [-1.618, 0.616, 10.228], [-8.087, 0.62, 10.218], [-4.865, 0.618, 10.218], [-4.847, 2.563, 10.297], [-1.616, 2.565, 10.278], [-8.101, 2.566, 10.3], [-8.018, 4.711, 12.324], [-1.612, 4.836, 12.358], [-4.932, 4.713, 12.328], [-3.53, 2.02, 13.537], [-9.415, 2.014, 13.557], [-6.449, 2.141, 15.595], [-8.862, 4.728, 15.892], [-4.062, 4.734, 15.909], [-1.646, 2.106, 16.168], [-8.76, 2.058, 18.292], [-6.469, 4.669, 18.2], [-4.187, 2.059, 18.357], [-1.581, 4.704, 18.345], [-8.88, 4.674, 20.967], [-6.603, 2.055, 20.851], [-4.04, 4.709, 20.804], [-1.443, 2.064, 20.804]]}, "structure_relaxed_in_r2scan": {"lattice_angstrom": [[0.0, 5.226, 0.0], [-9.716, 0.0, 0.0], [4.092, -2.593, 39.193]], "species": ["Pb", "Pb", "Pb", "Pb", "Pb", "Pb", "Pb", "Pb", "Pb", "Zn", "Zn", "Zn", "O", "O", "O", "O", "O", "O", "Zn", "Zn", "Zn", "Zn", "Zn", "Zn", "O", "O", "O", "O", "O", "O", "Zn", "Zn", "Zn", "Zn", "O", "Zn", "O", "Zn", "O", "Zn", "O", "Zn", "O", "Zn", "O", "Zn", "O", "Zn", "O", "Zn", "O", "Zn", "O", "Zn", "O", "Zn", "O", "Zn", "O", "Zn", "O", "Zn", "O", "Zn", "O", "Zn", "O", "Zn", "O", "Zn", "O", "Zn", "O", "Zn", "O", "Zn", "O", "Zn", "O", "Zn", "O", "Zn", "Zn", "Zn", "O", "O", "O", "O", "O", "O", "Zn", "Zn", "Zn", "Zn", "Zn", "Zn", "O", "O", "O", "O", "O", "O", "Zn", "Zn", "Zn", "Pb", "Pb", "Pb", "Pb", "Pb", "Pb", "Pb", "Pb", "Pb", "Pb", "Pb", "Pb", "Pb", "Pb", "Pb", "Pb", "Pb"], "cartesian_positions_angstrom": [[-8.066, 4.641, -16.254], [-0.882, 2.066, -15.864], [-5.691, 2.075, -15.83], [-3.303, 4.798, -15.665], [-6.197, 4.577, -13.604], [-0.326, 4.561, -13.699], [-1.654, 2.046, -12.332], [-8.106, 2.192, -12.325], [-4.783, 2.061, -12.347], [-4.864, 5.19, -10.294], [-8.097, 5.201, -10.249], [-1.613, 5.193, -10.287], [-1.624, 3.26, -10.22], [-4.85, 3.253, -10.23], [-8.096, 3.264, -10.216], [-3.241, 0.617, -9.36], [-6.477, 0.624, -9.347], [-9.713, 0.626, -9.342], [-9.728, 2.613, -9.307], [-3.237, 2.608, -9.304], [-6.463, 2.612, -9.312], [-3.239, 5.217, -7.473], [-6.475, 5.217, -7.461], [-9.718, 5.218, -7.458], [-3.239, 3.24, -7.443], [-9.715, 3.242, -7.446], [-6.477, 3.241, -7.45], [-1.622, 0.629, -6.542], [-4.856, 0.629, -6.543], [-8.095, 0.628, -6.54], [-8.095, 2.608, -6.524], [-1.619, 2.608, -6.522], [-4.859, 2.608, -6.522], [-4.858, 0.005, -4.667], [-4.859, 3.252, -4.663], [-1.62, 0.005, -4.667], [-1.619, 3.252, -4.663], [-8.097, 0.005, -4.666], [-8.097, 3.252, -4.664], [-6.478, 2.62, -3.74], [-6.478, 0.64, -3.74], [-3.239, 2.62, -3.74], [-3.239, 0.64, -3.74], [0.0, 2.62, -3.74], [0.0, 0.64, -3.74], [-3.239, 0.008, -1.87], [-3.239, 3.253, -1.87], [0.0, 0.008, -1.87], [0.0, 3.253, -1.87], [-6.478, 0.008, -1.87], [-6.478, 3.253, -1.87], [-4.858, 2.62, -0.935], [-4.858, 0.64, -0.935], [-1.619, 2.62, -0.935], [-1.619, 0.64, -0.935], [-8.097, 2.62, -0.935], [-8.097, 0.64, -0.935], [-1.619, 0.008, 0.935], [-1.619, 3.253, 0.935], [-8.097, 0.008, 0.935], [-8.097, 3.253, 0.935], [-4.858, 0.008, 0.935], [-4.858, 3.253, 0.935], [-3.239, 2.62, 1.87], [-3.239, 0.64, 1.87], [0.0, 2.62, 1.87], [0.0, 0.64, 1.87], [-6.478, 2.62, 1.87], [-6.478, 0.64, 1.87], [0.0, 0.008, 3.74], [0.0, 3.253, 3.74], [-6.478, 0.008, 3.74], [-6.478, 3.253, 3.74], [-3.239, 0.008, 3.74], [-3.239, 3.253, 3.74], [-1.62, 2.618, 4.666], [-1.62, 0.64, 4.664], [-8.096, 2.619, 4.668], [-8.097, 0.64, 4.663], [-4.859, 2.619, 4.668], [-4.858, 0.64, 4.663], [-8.097, 5.225, 6.523], [-4.858, 5.224, 6.523], [-1.621, 5.224, 6.525], [-1.621, 3.245, 6.541], [-8.094, 3.245, 6.543], [-4.86, 3.245, 6.543], [-9.718, 0.634, 7.447], [-3.239, 0.633, 7.451], [-6.477, 0.632, 7.444], [-3.241, 2.609, 7.463], [-9.715, 2.61, 7.46], [-6.478, 2.609, 7.475], [-9.705, 5.233, 9.309], [-6.481, 5.228, 9.306], [-3.255, 5.232, 9.313], [-3.241, 3.244, 9.349], [-0.004, 3.246, 9.345], [-6.477, 3.236, 9.362], [-1.622, 0.659, 10.217], [-8.093, 0.656, 10.222], [-4.868, 0.649, 10.23], [-4.854, 2.585, 10.296], [-1.62, 2.597, 10.251], [-8.105, 2.59, 10.293], [-8.063, 4.671, 12.336], [-1.614, 4.816, 12.328], [-4.935, 4.681, 12.348], [-3.528, 1.974, 13.604], [-9.398, 1.962, 13.693], [-6.422, 2.184, 15.665], [-8.84, 4.688, 15.861], [-4.041, 4.694, 15.828], [-1.66, 2.028, 16.248], [-8.744, 2.098, 18.348], [-6.434, 4.64, 18.24], [-4.202, 2.056, 18.369], [-1.61, 4.622, 18.353], [-8.917, 4.648, 20.947], [-6.606, 2.103, 20.831], [-4.021, 4.635, 20.824], [-1.426, 2.061, 20.82]]}}], "notes_on_the_results": {"notes": ["at electron barriers under 0.37 eV the Fermi level is inside r²SCAN's own conduction band, whose electrons may hold the barrier up"]}, "run_times": ["structure search with the learned potential PET-MAD, 2 runs (79 to 122 atoms): 417 to 538 s each on 16 vCPUs (AMD EPYC).", "r²SCAN relaxation in our DFT code, 2 runs (79 to 122 atoms): 119 to 161 s each on 16 vCPUs (AMD EPYC, Intel Xeon).", "r²SCAN single point in our DFT code (79 atoms): 468 s on 16 vCPUs (Intel Xeon).", "r²SCAN single point in our DFT code (122 atoms): 172 s on 16 vCPUs (AMD EPYC)."]}